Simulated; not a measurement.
{"formula": "C8H14N2O7", "space_group": "P-1", "property": "spin–orbit splittings at the band edges", "method": {"name": "r²SCAN with spin–orbit coupling", "program": "dft", "known_error": "In our tests on 11 semiconductors with no atom heavier than tellurium, r²SCAN's split-off energies were typically 5% under the measured ones (in Carrier and Wei, arXiv:cond-mat/0403409), while its gaps are usually too narrow, and its spin splittings have had only one test against measurement (Sakano et al., arXiv:1205.3005)."}, "notes": ["The bands, and so the gap, were made self-consistent with spin–orbit coupling, with no atom moved.", "The crystal has an inversion, which with time reversal keeps every level twofold, so no band's spins are split.", "Coordinates of k are in the reciprocal axes of the conventional cell.", "The remaining notes are on the crystal's structure and ground state.", "In a crystal of molecules, the gap in r²SCAN+rVV10 was typically 35 to 45% narrower than by G₀W₀ in our tests."], "structure": {"cell": {"a": 7.204, "b": 7.552, "c": 10.054, "alpha": 88.03, "beta": 71.32, "gamma": 81.2}, "sites": [["C", "2i", 0.1151, 0.1399, 0.3432], ["C", "2i", 0.1633, 0.1949, 0.8471], ["C", "2i", 0.1928, 0.3017, 0.3677], ["C", "2i", 0.2117, 0.3796, 0.8699], ["C", "2i", 0.2702, 0.5034, 0.4876], ["C", "2i", 0.2797, 0.4252, 0.2758], ["C", "2i", 0.3203, 0.8955, 0.7385], ["C", "2i", 0.3613, 0.0726, 0.7828], ["H", "2i", 0.0438, 0.8516, 0.6024], ["H", "2i", 0.0931, 0.7918, 0.1887], ["H", "2i", 0.0858, 0.1441, 0.9505], ["H", "2i", 0.14, 0.1228, 0.2314], ["H", "2i", 0.1326, 0.2921, 0.5938], ["H", "2i", 0.1728, 0.6328, 0.8239], ["H", "2i", 0.1904, 0.0198, 0.3786], ["H", "2i", 0.2882, 0.5779, 0.5711], ["H", "2i", 0.2911, 0.8023, -0.0116], ["H", "2i", 0.3081, 0.4362, 0.1641], ["H", "2i", 0.3954, 0.6584, 0.3196], ["H", "2i", 0.4392, 0.7326, 0.0696], ["H", "2i", 0.4364, 0.0463, 0.862], ["H", "2i", 0.4975, 0.105, 0.5793], ["O", "2i", 0.05, 0.1972, 0.7556], ["O", "2i", 0.1239, 0.5109, 0.8142], ["O", "2i", 0.2259, 0.805, 0.8404], ["O", "2i", 0.3136, 0.8094, 0.0795], ["O", "2i", 0.328, 0.3973, 0.9333], ["O", "2i", 0.3757, 0.853, 0.6124], ["O", "2i", 0.4814, 0.1613, 0.6691], ["N", "2i", 0.1885, 0.3549, 0.4989], ["N", "2i", 0.3257, 0.5483, 0.3532]], "relaxed_in": "r²SCAN+rVV10", "starting_structure": "a measured one from the Crystallography Open Database"}, "values": {"r²SCAN_gap_without_the_coupling_eV": 4.67, "r²SCAN_gap_with_the_coupling_eV": 4.67, "valence_top_at": "zone-boundary point k = (0.5, 0, 0)", "conduction_bottom_at": "near k = (0.17, 0.5, 0.08)", "valence_spin_splitting_meV": 0, "valence_spin_splitting_coefficient_α_eV_Å": 0, "conduction_spin_splitting_meV": 0, "conduction_spin_splitting_coefficient_α_eV_Å": 0}, "ground_state": {"method": "r²SCAN+rVV10", "program": "dft", "energy_above_hull_meV_per_atom": 153, "magnetic_order": "none"}, "notes_on_the_results": {"notes": ["Without the coupling, neither edge is a threefold level that lies clear of the other bands, so no split-off energy is given."]}, "run_times": {"this_property": ["r²SCAN single point, 2 runs (62 atoms): 7 s (18 k-points) and 17 s (80 k-points) on 16 vCPUs (AMD EPYC).", "r²SCAN single point with band energies, 3 runs (62 atoms, 18 k-points): from 9 s (bands at 30 k-points) to 17 s (bands at 108 k-points) on 16 vCPUs (AMD EPYC), summing to 37 s.", "r²SCAN+SOC single point with band energies (62 atoms, 18 k-points, with a search for the band edges over many further k-points): 16 s on 16 vCPUs (AMD EPYC).", "Together these used 21 vCPU-minutes."]}}